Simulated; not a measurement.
{"formula": "Ag2IF·H2O", "space_group": "P2_1", "property": "Raman spectrum", "method": {"name": "harmonic modes at Γ, from force constants by displacements in r²SCAN+rVV10, and Born charges and Raman tensors by perturbation theory in r²SCAN, with Placzek's formula for a powder's areas at 532 nm and 300 K, off resonance", "program": "The DFT code, with our own scripts for the modes, their symmetries and their areas", "known_error": "In our tests on 40 insulators, half of 110 measured Raman lines were met within 1.4%, and nine in ten within 7%; the line of largest area was the one that is measured strongest in 8 of 10 crystals (whose spectra we took from memory), and no efficiency was set against a measured one."}, "notes": ["Strongest means of largest area. Widths aren't calculated, and a narrow line may stand taller.", "Only a few kinds of bond are examined in naming a mode's motion, so it may also stretch others.", "Polar modes are given at their transverse frequencies, with only the Raman area that is scattered within about 15 cm⁻¹ of those. Their longitudinal and oblique waves scatter at other frequencies, and are left out of the lines, the total and the shares.", "Stability away from Γ wasn't calculated.", "The values leave out spin–orbit coupling.", "The remaining notes are on the crystal's structure and ground state.", "r²SCAN+rVV10 puts Cu's and Ag's filled d levels too high, so such a compound's gap is typically 1 to 2 eV too narrow, and can close."], "caution": "Some of these results are doubtful; see the notes after them.", "values": {"lines_allowed_by_symmetry": 39, "strongest_line_cm-1": 85, "strongest_line_percent_of_area": 43, "strongest_line_efficiency_1e-9_per_cm_per_sr": 1500, "total_efficiency_1e-9_per_cm_per_sr": 3500, "lines": [{"frequency_cm-1": 22, "symmetry": "A", "area_percent_of_strongest": null, "kinetic_energy_and_motion": "Ag 79%"}, {"frequency_cm-1": 39, "symmetry": "A", "area_percent_of_strongest": null, "kinetic_energy_and_motion": "Ag 67%, I 27%"}, {"frequency_cm-1": 49, "symmetry": "A", "area_percent_of_strongest": null, "kinetic_energy_and_motion": "Ag 82%"}, {"frequency_cm-1": 51, "symmetry": "B", "area_percent_of_strongest": 19, "kinetic_energy_and_motion": "Ag 90%"}, {"frequency_cm-1": 56, "symmetry": "B", "area_percent_of_strongest": 15, "kinetic_energy_and_motion": "Ag 93%"}, {"frequency_cm-1": 64, "symmetry": "A", "area_percent_of_strongest": 18, "kinetic_energy_and_motion": "I 56%, Ag 42%"}, {"frequency_cm-1": 72, "symmetry": "B", "area_percent_of_strongest": 11, "kinetic_energy_and_motion": "I 62%, Ag 36%"}, {"frequency_cm-1": 76, "symmetry": "A", "area_percent_of_strongest": 20, "kinetic_energy_and_motion": "Ag 39%, I 23%, F 20%"}, {"frequency_cm-1": 76, "symmetry": "B", "area_percent_of_strongest": 4, "kinetic_energy_and_motion": "Ag 73%, I 21%"}, {"frequency_cm-1": 85, "symmetry": "A", "area_percent_of_strongest": 100, "kinetic_energy_and_motion": "I 63%, Ag 34%"}, {"frequency_cm-1": 96, "symmetry": "B", "area_percent_of_strongest": 5, "kinetic_energy_and_motion": "I 57%, Ag 38%"}, {"frequency_cm-1": 97, "symmetry": "A", "area_percent_of_strongest": 14, "kinetic_energy_and_motion": "Ag 66%, I 22%"}, {"frequency_cm-1": 111, "symmetry": "A", "area_percent_of_strongest": 4, "kinetic_energy_and_motion": "I 28%, Ag 25%, F 25%"}, {"frequency_cm-1": 116, "symmetry": "B", "area_percent_of_strongest": 1, "kinetic_energy_and_motion": "Ag 62%, I 33%"}, {"frequency_cm-1": 136, "symmetry": "A", "area_percent_of_strongest": 4, "kinetic_energy_and_motion": "Ag 66%, I 22%"}, {"frequency_cm-1": 137, "symmetry": "B", "area_percent_of_strongest": "<1", "kinetic_energy_and_motion": "I 46%, Ag 46%"}, {"frequency_cm-1": 156, "symmetry": "B", "area_percent_of_strongest": "<1", "kinetic_energy_and_motion": "F 52%, O 27%, Ag 16%"}, {"frequency_cm-1": 187, "symmetry": "A", "area_percent_of_strongest": "<1", "kinetic_energy_and_motion": "F 63%, O 18%, Ag 17%; stretches Ag–F"}, {"frequency_cm-1": 216, "symmetry": "B", "area_percent_of_strongest": 3, "kinetic_energy_and_motion": "F 68%, O 22%; stretches Ag–F"}, {"frequency_cm-1": 224, "symmetry": "A", "area_percent_of_strongest": "<1", "kinetic_energy_and_motion": "F 75%; stretches Ag–F"}, {"frequency_cm-1": 228, "symmetry": "B", "area_percent_of_strongest": "<1", "kinetic_energy_and_motion": "F 75%; stretches Ag–F"}, {"frequency_cm-1": 263, "symmetry": "B", "area_percent_of_strongest": 1, "kinetic_energy_and_motion": "O 78%; shifts H₂O groups"}, {"frequency_cm-1": 264, "symmetry": "A", "area_percent_of_strongest": 1, "kinetic_energy_and_motion": "O 73%; shifts H₂O groups"}, {"frequency_cm-1": 313, "symmetry": "B", "area_percent_of_strongest": "<1", "kinetic_energy_and_motion": "O 59%, F 31%; shifts H₂O groups"}, {"frequency_cm-1": 320, "symmetry": "A", "area_percent_of_strongest": "<1", "kinetic_energy_and_motion": "F 48%, O 44%"}, {"frequency_cm-1": 355, "symmetry": "A", "area_percent_of_strongest": "<1", "kinetic_energy_and_motion": "O 68%, F 20%; shifts H₂O groups"}, {"frequency_cm-1": 393, "symmetry": "B", "area_percent_of_strongest": "<1", "kinetic_energy_and_motion": "O 53%, F 40%; shifts H₂O groups"}, {"frequency_cm-1": 779, "symmetry": "B", "area_percent_of_strongest": "<1", "kinetic_energy_and_motion": "H 97%; turns H₂O groups"}, {"frequency_cm-1": 791, "symmetry": "A", "area_percent_of_strongest": "<1", "kinetic_energy_and_motion": "H 96%; turns H₂O groups"}, {"frequency_cm-1": 897, "symmetry": "A", "area_percent_of_strongest": "<1", "kinetic_energy_and_motion": "H 95%; turns H₂O groups"}, {"frequency_cm-1": 897, "symmetry": "B", "area_percent_of_strongest": "<1", "kinetic_energy_and_motion": "H 95%; turns H₂O groups"}, {"frequency_cm-1": 953, "symmetry": "A", "area_percent_of_strongest": "<1", "kinetic_energy_and_motion": "H 98%; turns H₂O groups"}, {"frequency_cm-1": 957, "symmetry": "B", "area_percent_of_strongest": "<1", "kinetic_energy_and_motion": "H 99%; turns H₂O groups"}, {"frequency_cm-1": 1611, "symmetry": "A", "area_percent_of_strongest": "<1", "kinetic_energy_and_motion": "H 95%; bends H₂O groups"}, {"frequency_cm-1": 1630, "symmetry": "B", "area_percent_of_strongest": "<1", "kinetic_energy_and_motion": "H 95%; bends H₂O groups"}, {"frequency_cm-1": 3024, "symmetry": "A", "area_percent_of_strongest": 1, "kinetic_energy_and_motion": "H 92%; stretches O–H antisymmetrically"}, {"frequency_cm-1": 3054, "symmetry": "B", "area_percent_of_strongest": "<1", "kinetic_energy_and_motion": "H 95%; stretches O–H"}, {"frequency_cm-1": 3180, "symmetry": "A", "area_percent_of_strongest": 5, "kinetic_energy_and_motion": "H 95%; stretches O–H"}, {"frequency_cm-1": 3227, "symmetry": "B", "area_percent_of_strongest": "<1", "kinetic_energy_and_motion": "H 92%; stretches O–H antisymmetrically"}], "optical_modes_by_where_symmetry_allows_them": {"Raman and infrared": "20A + 19B"}, "mean_electronic_permittivity": 4.56}, "structure": {"cell": {"a": 4.644, "b": 7.849, "c": 6.063, "beta": 97.61}, "sites": [["Ag", "2a", 0.0061, 0, 0.2868], ["Ag", "2a", 0.1017, 0.6342, 0.3007], ["O", "2a", 0.2345, 0.9861, 0.9726], ["H", "2a", 0.2818, 0.8639, 0.9545], ["H", "2a", 0.4196, 1.0525, 0.9953], ["I", "2a", 0.3369, 0.2991, 0.4769], ["F", "2a", 0.3086, 0.6642, -0.0289]], "relaxed_in": "r²SCAN+rVV10", "starting_structure": "a calculated one from the Materials Project"}, "ground_state": {"method": "r²SCAN+rVV10", "program": "dft", "energy_above_hull_meV_per_atom": 0, "magnetic_order": "none"}, "notes_on_the_results": {"notes": ["Its lines under 50 cm⁻¹ aren't counted among the strongest, in the shares or in the efficiencies. They lie close to the laser's own line, and their areas go nearly as the inverse square of an unsure frequency. As calculated, and in percent of the strongest line above 50 cm⁻¹, those areas are 42 at 22, 84 at 39 and 4 at 49 cm⁻¹.", "In the vibration at 85 cm⁻¹, with the largest move of an atom taken as 0.1 Å, the first-order changes of length include +0.02 Å for Ag–O (2.30 to 2.42 Å long), 0.00 to +0.02 Å for Ag–F (2.34 to 2.37 Å long, and changing most at 2.34) and −0.13 to +0.07 Å for Ag–I (2.77 to 3.06 Å long, and changing most at 3.06).", "For the three strongest lines above 50 cm⁻¹, the sites with at least 15% of the kinetic energy are: I (63%) and Ag2 (23%) in the A line at 85 cm⁻¹; Ag2 (25%), I (23%), F (20%) and O (16%) in the A line at 76 cm⁻¹; Ag1 (48%) and Ag2 (42%) in the B line at 51 cm⁻¹. An element's sites are numbered in the structure's order.", "With a least direct gap of only 1.48 eV in r²SCAN+rVV10, the Raman strengths are rough, and in our test a gap of 1.2 eV gave ZnO the wrong strongest line. They grow fast as a gap narrows, so any error in the gap shows in them, and a laser of 2.33 eV that is near the real gap, or above it, gives other strengths, by resonance.", "The remaining notes are on the crystal's structure and ground state.", "The crystal's relaxation moved far from the starting structure.", "The crystal's strongest bonds, judged by their lengths, formed layers before its relaxation, and now form a three-dimensional network."]}, "run_times": {"this_property": ["r²SCAN+rVV10 finite-difference Γ-point phonons with their ground state (14 atoms, 120 k-points): 4.0 min on 16 vCPUs (AMD EPYC).", "r²SCAN DFPT permittivity and Born charges with their ground state (14 atoms, 120 k-points, further k-points of its own for the field's response): 2.1 min on 16 vCPUs (AMD EPYC).", "r²SCAN DFPT Raman tensors and χ⁽²⁾ with their ground state (14 atoms, 60 k-points, 378-point k-mesh for the density and further k-points of its own for the field's response): 15 min on 16 vCPUs (AMD EPYC).", "Together these used 5.7 vCPU-hours."]}}